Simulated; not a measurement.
{"formula": "BaRu2Ge2", "space_group": "I4/mmm", "property": "orbital make-up of the electronic states", "method": {"name": "r²SCAN, with Löwdin's projections of the states", "program": "our DFT code", "known_error": "In our tests on 61 crystals, our DFT code and VASP agreed within 0.05 eV on a centre and 1 point on a share nine times in ten, but another choice of orbitals often changes a share by 10 to 60% of itself, and typically moves a centre by 0.1 eV, or by 0.3 for an early metal's d and 0.7 for a metal's p."}, "notes": ["Our DFT code projects the states on free atoms' orbitals, made orthogonal by Löwdin's method, and our own script averages over energy, so counts and shares are approximate.", "A shell's centre is the mean energy of the middle 80% of its filled states, over all its element's atoms, and its marks are the means around their 10% and 90% points. Its count includes its share of the bonds, so a formally empty shell has one too.", "Energies are from the Fermi level, and states are counted down to −12 eV, or −17 for Ba 5p, Ge 4s and Ge 4p. A shell may have gaps between its marks, so its centre is a mean and needn't be a level. Weight in a distant band can pull a mark far out, and the centre too.", "Densities of states are of both spins, and are converged to about 5%, except beside narrow peaks and in dips. Those at the Fermi level are averaged over about 0.1 eV, so beside a steep edge they take in its tail.", "The rest of the states lies in shells that aren't named, such as most elements' outer s, or in no orbital, as between the atoms. Most metals' empty p shells aren't projected on, so their neighbours' counts and shares take in part of that weight.", "The empty d shell of Ba is projected on for the shares, and not for the counts.", "The d shell of Ba is wide enough to take in part of the neighbours' states, so its weight at the Fermi level can be too high.", "These states are calculated without spin–orbit coupling, which would split Ba 5p."], "caution": "The crystal's structure or ground state is in some doubt; see the notes after the results.", "values": {"filled_shells": {"Ba 5p": {"electrons_per_atom": 6.0, "centre_eV": -13.29, "lower_mark_eV": -13.5, "upper_mark_eV": -12.4}, "Ru 4d": {"electrons_per_atom": 7.6, "centre_eV": -2.05, "lower_mark_eV": -4.3, "upper_mark_eV": -0.6}, "Ge 4s": {"electrons_per_atom": 1.5, "centre_eV": -8.8, "lower_mark_eV": -9.6, "upper_mark_eV": -5.8}, "Ge 4p": {"electrons_per_atom": 2.9, "centre_eV": -2.96, "lower_mark_eV": -4.8, "upper_mark_eV": -1.2}}, "states_at_the_fermi_level_per_eV_per_atom": 0.37, "mean_states_per_eV_per_atom_in_ranges_from_the_fermi_level": {"−1.5 to 0 eV": 1.0, "−0.3 to 0 eV": 0.32, "0 to 0.3 eV": 0.48, "0 to 1.5 eV": 0.37}, "shares_at_the_fermi_level_percent": {"Ru 4d": 56, "Ge 4p": 22, "Ba 5d": 16, "Ge 4s": 3, "the rest": 5}, "states_at_the_fermi_level_per_eV_per_atom_of_its_element": {"Ba 5d": 0.29, "Ru 4d": 0.51, "Ge 4s": 0.024, "Ge 4p": 0.2}}, "structure": {"cell": {"a": 4.374, "c": 11.131}, "sites": [["Ba", "2a", 0, 0, 0], ["Ru", "4d", 0, 0.5, 0.25], ["Ge", "4e", 0, 0, 0.3436]], "relaxed_in": "r²SCAN", "starting_structure": "a calculated one from the Alexandria database"}, "ground_state": {"method": "r²SCAN", "program": "our DFT code", "energy_above_hull_meV_per_atom": 26, "magnetic_order": "none"}, "notes_on_the_results": {"notes": ["Within 1.5 eV of the Fermi level the density of states, per eV and atom and averaged over about 0.1 eV, is highest (1.74) at −1.20 eV. It stays above half of that from −1.68 to −0.88 eV, which reaches beyond those 1.5 eV. Within 1.5 eV of the Fermi level it is lowest (0.22) at +0.75 eV.", "The remaining notes are on the crystal's structure and ground state.", "The crystal lies 26 meV per atom above another structure of this formula, one from the Materials Project in space group Fddd."]}, "run_times": {"this_property": ["Our DFT code, r²SCAN single point with density of states, 2 runs (5 atoms, 9×9×9 k-mesh, 16×16×16 k-mesh for the density of states): 45 to 49 s each on 4 vCPUs.", "Of these, the runs added for the analysis of the shells (methods run: r²SCAN) used 3.0 vCPU-minutes.", "Of these, the runs added for the analysis of the Fermi level (methods run: r²SCAN) used 3.3 vCPU-minutes.", "A calculation may also rest on runs that weren't added for it."]}}